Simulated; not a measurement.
{"formula": "Ba3Zn2Sn7", "space_group": "Cmmm", "property": "plasma frequency and Fermi velocity", "method": {"name": "r²SCAN", "program": "The DFT code and BoltzTraP2 26.3.1", "known_error": "In our tests on 28 metals, its plasma frequencies missed the measured ones by 13% in the median and were mostly too high, most of all in the magnets Fe and FeSn, at 1.7 and 2.6 times the measured."}, "notes": ["BoltzTraP2 interpolated the bands from 5040 irreducible k-points. The sums over the Fermi surface are at 300 K, without spin–orbit coupling. The plasma frequency is Drude's, unscreened. All electrons are taken to have one mean free path λ, which isn't calculated. Correlations that make electrons heavier are left out.", "The remaining notes are on the crystal's structure and ground state.", "r²SCAN puts grey tin, the reference for Sn, about 0.1 eV per atom too far below white tin, the metal (against the real difference in Mehl et al., arXiv:2010.07168). So a metal's formation energy can be about 0.1 eV too high for each Sn atom, as our fit to measured intermetallics also finds, with a wide scatter. That changes its energy above the hull only where elemental Sn is a competing phase."], "values": {"plasma_frequency_eV": 3.25, "rms_fermi_velocity_1e5_m_per_s": 5.73, "resistivity_times_mean_free_path_1e-16_ohm_m2": 29.4, "lowest_plasma_frequency_eV": 2.35, "highest_plasma_frequency_eV": 3.72, "resistivity_times_mean_free_path_along_best_axis_1e-16_ohm_m2": 23.4, "resistivity_times_mean_free_path_along_worst_axis_1e-16_ohm_m2": 48.5}, "structure": {"cell": {"a": 4.822, "b": 29.668, "c": 4.997}, "sites": [["Ba", "2a", 0, 0, 0], ["Ba", "4j", 0, 0.3183, 0.5], ["Zn", "4i", 0, 0.133, 0], ["Sn", "2c", 0.5, 0, 0.5], ["Sn", "4i", 0, 0.2233, 0], ["Sn", "4i", 0, 0.4135, 0], ["Sn", "4j", 0, 0.0854, 0.5]], "relaxed_in": "r²SCAN", "starting_structure": "a calculated one from the Alexandria database"}, "ground_state": {"method": "r²SCAN", "program": "dft", "energy_above_hull_meV_per_atom": 95, "magnetic_order": "none"}, "notes_on_the_results": {"notes": ["The plasma frequency is 3.72 eV along c, 3.52 along a and 2.35 along b, with a root mean square of 3.25. On their own k-mesh, these sums have 0.37 states per eV and atom at the Fermi level.", "The resistivity times λ is 23.4 × 10⁻¹⁶ Ω m² along c, 25.9 along a and 48.5 along b, with a harmonic mean of 29.4."]}, "run_times": {"this_property": ["r²SCAN single point with band energies, 13 runs (12 atoms, 120 k-points): from 13 s (bands at 128 k-points) to 2.0 min (bands at 1,680 k-points) on 16 vCPUs (Intel Xeon), summing to 9.9 min.", "BoltzTraP2, band interpolation and Boltzmann transport, 5 runs (12 atoms): from 3 s (8 bands, 51 irreducible k-points) to 19 s (8 bands, 1,850 irreducible k-points) on 4 vCPUs (AMD EPYC), summing to 35 s.", "BoltzTraP2, band interpolation and Boltzmann transport (12 atoms, 8 bands, 5,040 irreducible k-points): 84 s on 32 vCPUs (Intel Xeon).", "Together these used 3.4 vCPU-hours."]}}